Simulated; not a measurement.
{"material": "amorphous SiO₂/largely crystalline HfO₂ with an oxide layer of 75% Po and 25% Ta", "family": "dipole layers between amorphous silica and largely crystalline hafnia", "design": {"dopant": "Po", "codopant": "Ta", "share": 25}, "added_cations_1e14_per_cm2": {"Po": 5.44, "Ta": 1.81}, "method": "Learned potentials made this structure. NEP89 quenched the two films, and PET-MAD relaxed them, and then, with every mass set to 25 u, melted the middle of the stack at 5000 K, held it at 3200 K for 4.5 ps, cooled it to 1400 K in 9 ps and then to 100 K, and relaxed it. r²SCAN at 500 eV (PAW, Γ point, dipole correction) then relaxed it for up to 12 steps, towards 0.12 eV/Å. Atoms tagged 0 stayed where the potentials put them, and those tagged 2 moved as one body. The undoped stacks' and crystalline oxides' values were calculated beforehand in the DFT code, with the same PAW files. A threshold shift is the vacuum step of a blank, which is the same stack with a layer of HfO₂, less this stack's.", "check_against_measurements": "This method missed its check: for six elements, differences between mean shifts were 0.32 V off, where 0.25 was allowed and predicting no change gives 0.44. That supports a large change's direction, and not its size. The other quantities are unchecked. No measured shift was compared for Po.", "limits": "There is no silicon channel, gate metal or fixed charge, and the layer was put at the interface by hand. The potentials have no explicit long-range electrostatics. PET-MAD's energies favour large dipoles more than r²SCAN's do, so it probably exaggerates differences between layers. The slab's free faces can set its gap. The melt's height is fixed by an assumed volume for each oxide, which the added thickness mostly repeats.", "note": "This is one small glass. Its step scatters from glass to glass by 0.6 to 1.2 V, depending on the layer, so only the mean of many is a prediction. A state's shares are as the DFT code divides it among the atoms, and another division would give other shares.", "zero_of_the_shifts": "The blank only adds HfO₂ to HfO₂, which should shift nothing, yet its vacuum step lies 0.26 ± 0.05 V from that of the stack with no layer, for an unknown cause. So the zero of these shifts is unsure by about that much, and those from the blank were mostly more negative than the measured ones.", "threshold_shift_of_all_cells_V": {"mean": -0.857, "standard_error": 0.063, "cells": 126, "mean_from_the_stack_with_no_layer": -0.587}, "r2SCAN": {"vacuum_step_hafnia_less_silica_eV": 1.41, "slab_gap_eV": 2.03, "highest_filled_state_shares": {"O": 0.86, "Si": 0.0, "Hf": 0.04, "Ta": 0.0, "Po": 0.1}, "lowest_empty_state_shares": {"O": 0.48, "Si": 0.05, "Hf": 0.0, "Ta": 0.0, "Po": 0.47}, "threshold_shift_V": -2.959, "largest_force_left_eV_per_angstrom": 0.109, "dopants": {"Po": {"effective_coordination_number": 3.4, "oxygen_bond_angstrom": 2.048, "share_of_its_oxygens_on_Si": 0.5, "share_of_its_oxygens_on_Hf": 0.35}, "Ta": {"effective_coordination_number": 5.17, "oxygen_bond_angstrom": 1.945, "share_of_its_oxygens_on_Si": 0.36, "share_of_its_oxygens_on_Hf": 0.55}}, "Si_O_Si_bridges": 36, "oxygens_on_one_Si": 24, "O_O_bonds": 0}, "structure_from_the_learned_potentials": {"cell_angstrom": [10.5, 10.5, 30.0], "elements": "O O Si O O O O O O O Si O O O Si Si O O Si Si O O Si Si O O Si O Si Si O Si Si Si Si Si O Si Si O Si O Si O O O O O Si O O O O O O Si O O O O O O O Si O O Si O O O O O Hf O O Hf O O O O O Hf Hf Hf O Hf O O O O Hf O O O Hf O O Hf Hf O O O O O O O Hf O O O Hf Hf Hf O O O O O O O O Hf O O O Hf Hf Hf O Hf O Hf O O Hf O O O O Hf Hf Hf O O O O O Ta O O O Ta O Po O Po Po O O O O Po O O O Po O O Po", "tags": "0101110100101101000010010111110001110000000001010000111101111101111110002112122122111122222122111122112112122111211221212211211212222112112212211111111111111111111111111", "positions_angstrom": [[8.918, 8.432, 8.502], [5.468, 4.905, 12.664], [9.775, 1.052, 7.268], [8.144, 0.09, 10.55], [0.502, 10.477, 10.885], [8.378, 6.55, 10.58], [4.837, 8.443, 8.1], [1.74, 7.291, 14.156], [6.283, 1.078, 8.716], [0.777, 1.049, 6.681], [7.36, 8.129, 16.687], [5.702, 6.305, 5.671], [2.729, 0.798, 11.907], [5.124, 6.968, 10.154], [7.134, 6.383, 6.544], [2.567, 2.067, 12.91], [3.78, 4.45, 5.416], [2.109, 9.531, 5.556], [1.842, 8.138, 6.397], [5.511, 2.351, 8.07], [6.932, 7.913, 12.105], [2.535, 3.349, 7.37], [4.111, 5.93, 6.067], [8.919, 3.664, 10.69], [6.579, 3.515, 7.847], [0.797, 7.486, 10.134], [2.052, 0.462, 10.501], [3.092, 2.509, 18.78], [2.474, 7.017, 15.603], [9.622, 0.746, 10.41], [4.159, 5.885, 7.691], [8.142, 3.76, 7.569], [2.794, 3.078, 8.939], [1.072, 1.437, 15.678], [1.372, 4.451, 11.255], [8.4, 7.127, 12.1], [8.94, 2.442, 6.969], [2.239, 0.499, 6.254], [9.228, 8.556, 6.911], [8.087, 7.658, 6.142], [5.133, 6.892, 8.534], [8.111, 5.044, 6.544], [3.501, 2.99, 6.106], [4.367, 2.756, 9.139], [4.866, 2.257, 6.596], [10.247, 4.657, 10.965], [2.849, 6.98, 5.748], [1.798, 1.46, 14.183], [3.508, 9.333, 8.429], [3.264, 0.193, 7.535], [6.653, 6.576, 8.086], [2.259, 8.384, 7.966], [4.307, 0.372, 16.771], [1.891, 5.778, 12.01], [1.625, 3.2, 12.213], [5.462, 8.158, 11.278], [0.204, 7.961, 6.454], [2.17, 4.294, 9.829], [5.761, 9.543, 10.45], [7.552, 3.726, 11.511], [4.329, 8.119, 12.398], [2.911, 5.497, 15.833], [8.663, 4.085, 9.08], [6.557, 0.443, 10.251], [3.025, 9.774, 9.92], [8.074, 5.975, 13.236], [6.245, 3.338, 15.725], [2.019, 1.748, 9.511], [9.829, 7.756, 12.544], [9.102, 10.183, 6.659], [2.8, 1.732, 5.323], [9.939, 0.973, 8.888], [10.352, 8.062, 24.25], [5.153, 10.487, 20.958], [4.084, 2.626, 13.006], [6.852, 2.814, 24.252], [1.953, 5.297, 20.993], [1.605, 4.107, 24.624], [3.352, 1.338, 22.863], [5.236, 7.986, 20.596], [10.35, 9.313, 22.666], [3.352, 2.812, 24.25], [6.953, 9.198, 20.544], [10.24, 9.081, 20.548], [0.179, 10.185, 18.887], [8.664, 6.181, 18.974], [8.602, 1.668, 24.677], [3.352, 6.589, 22.865], [6.853, 6.588, 22.864], [8.601, 9.357, 24.624], [8.602, 5.476, 23.152], [3.097, 10.206, 19.118], [10.353, 6.591, 22.861], [1.601, 1.666, 24.675], [1.626, 1.192, 19.386], [6.342, 9.087, 15.87], [7.472, 2.906, 16.637], [10.262, 3.549, 20.392], [3.352, 8.063, 24.252], [5.102, 1.666, 24.676], [1.478, 10.492, 21.071], [6.523, 2.652, 14.202], [10.352, 1.34, 22.864], [1.606, 2.67, 20.807], [1.482, 7.965, 20.874], [5.103, 6.916, 24.676], [5.234, 6.345, 19.414], [6.851, 9.312, 22.668], [10.351, 4.064, 22.67], [0.002, 7.607, 18.805], [0.218, 9.094, 17.239], [9.362, 3.221, 17.057], [6.854, 8.061, 24.251], [6.465, 9.828, 18.734], [10.123, 5.595, 20.252], [5.098, 4.107, 24.625], [8.599, 4.108, 24.626], [4.299, 4.742, 18.665], [6.852, 1.339, 22.865], [5.107, 2.7, 20.686], [8.604, 6.916, 24.677], [5.102, 0.226, 23.152], [6.883, 7.196, 17.948], [8.674, 4.029, 18.941], [3.352, 4.063, 22.667], [3.446, 3.786, 20.468], [7.036, 3.443, 20.421], [1.601, 0.227, 23.149], [4.789, 5.332, 21.075], [5.102, 5.477, 23.152], [5.101, 9.357, 24.625], [8.601, 0.228, 23.152], [6.852, 4.061, 22.669], [9.358, 5.533, 17.122], [3.314, 8.915, 20.565], [1.6, 9.357, 24.623], [8.629, 10.325, 21.053], [7.022, 5.496, 19.955], [3.352, 9.311, 22.667], [10.352, 2.812, 24.252], [3.125, 3.916, 17.144], [1.601, 5.477, 23.152], [1.601, 6.916, 24.677], [3.224, 7.226, 19.203], [8.467, 7.861, 20.298], [6.325, 4.947, 15.448], [8.803, 8.821, 16.907], [5.916, 3.066, 12.512], [7.727, 7.088, 15.427], [9.577, 2.228, 11.039], [4.778, 3.078, 16.286], [1.464, 6.402, 19.509], [0.059, 2.392, 18.685], [5.252, 0.981, 19.001], [1.292, 7.516, 16.59], [1.532, 7.758, 12.173], [9.817, 6.636, 9.184], [1.758, 2.69, 16.422], [9.6, 4.104, 15.066], [6.037, 1.527, 11.333], [1.654, 4.986, 18.319], [6.065, 6.344, 14.039], [3.842, 7.905, 15.767], [9.99, 1.659, 15.901], [1.35, 10.427, 16.248], [9.642, 6.051, 15.155], [8.684, 2.822, 21.25], [7.035, 1.937, 19.139], [4.54, 9.779, 15.24]]}, "structure_after_r2SCAN": {"cell_angstrom": [10.5, 10.5, 30.0], "elements": "O O Si O O O O O O O Si O O O Si Si O O Si Si O O Si Si O O Si O Si Si O Si Si Si Si Si O Si Si O Si O Si O O O O O Si O O O O O O Si O O O O O O O Si O O Si O O O O O Hf O O Hf O O O O O Hf Hf Hf O Hf O O O O Hf O O O Hf O O Hf Hf O O O O O O O Hf O O O Hf Hf Hf O O O O O O O O Hf O O O Hf Hf Hf O Hf O Hf O O Hf O O O O Hf Hf Hf O O O O O Ta O O O Ta O Po O Po Po O O O O Po O O O Po O O Po", "tags": "0101110100101101000010010111110001110000000001010000111101111101111110002112122122111122222122111122112112122111211221212211211212222112112212211111111111111111111111111", "positions_angstrom": [[8.918, 8.432, 8.502], [5.638, 5.008, 12.894], [9.775, 1.052, 7.268], [8.157, 0.092, 10.539], [0.519, 10.535, 10.909], [8.389, 6.692, 10.657], [4.837, 8.443, 8.1], [2.015, 7.328, 14.094], [6.283, 1.078, 8.716], [0.777, 1.049, 6.681], [7.629, 8.609, 16.729], [5.702, 6.305, 5.671], [2.742, 0.871, 11.931], [5.145, 6.991, 10.146], [7.134, 6.383, 6.544], [2.698, 2.202, 12.89], [3.78, 4.45, 5.416], [2.109, 9.531, 5.556], [1.842, 8.138, 6.397], [5.511, 2.351, 8.07], [6.817, 8.005, 12.16], [2.535, 3.349, 7.37], [4.111, 5.93, 6.067], [8.98, 3.72, 10.692], [6.579, 3.515, 7.847], [0.826, 7.614, 10.147], [2.057, 0.512, 10.529], [3.508, 3.046, 18.935], [2.77, 7.387, 15.585], [9.629, 0.765, 10.422], [4.159, 5.885, 7.691], [8.142, 3.76, 7.569], [2.794, 3.078, 8.939], [1.503, 1.802, 15.836], [1.453, 4.542, 11.209], [8.407, 7.341, 12.169], [8.94, 2.442, 6.969], [2.239, 0.499, 6.254], [9.228, 8.556, 6.911], [8.087, 7.658, 6.142], [5.133, 6.892, 8.534], [8.111, 5.044, 6.544], [3.501, 2.99, 6.106], [4.367, 2.756, 9.139], [4.866, 2.257, 6.596], [10.322, 4.702, 10.929], [2.849, 6.98, 5.748], [2.034, 1.762, 14.259], [3.508, 9.333, 8.429], [3.264, 0.193, 7.535], [6.653, 6.576, 8.086], [2.259, 8.384, 7.966], [4.592, 0.816, 17.011], [2.027, 5.88, 11.886], [1.746, 3.291, 12.148], [5.426, 8.211, 11.252], [0.204, 7.961, 6.454], [2.2, 4.341, 9.762], [5.72, 9.633, 10.48], [7.67, 3.882, 11.576], [4.107, 8.174, 12.186], [3.416, 5.959, 15.91], [8.663, 4.085, 9.08], [6.574, 0.513, 10.294], [2.998, 9.804, 9.913], [8.125, 6.201, 13.318], [6.671, 3.554, 15.853], [2.011, 1.771, 9.511], [9.804, 8.029, 12.516], [9.102, 10.183, 6.659], [2.8, 1.732, 5.323], [9.939, 0.973, 8.888], [10.758, 8.65, 24.377], [5.56, 11.037, 21.091], [4.228, 2.714, 12.939], [7.258, 3.402, 24.38], [2.344, 5.829, 21.087], [2.011, 4.695, 24.752], [3.758, 1.927, 22.99], [5.658, 8.54, 20.684], [10.756, 9.902, 22.794], [3.758, 3.401, 24.378], [7.377, 9.776, 20.684], [10.667, 9.682, 20.685], [0.578, 10.714, 18.929], [9.038, 6.746, 19.113], [9.008, 2.256, 24.804], [3.758, 7.178, 22.992], [7.259, 7.177, 22.992], [9.006, 9.945, 24.752], [9.008, 6.065, 23.279], [3.51, 10.767, 19.305], [10.759, 7.179, 22.988], [2.007, 2.254, 24.802], [2.022, 1.725, 19.514], [6.588, 9.607, 15.982], [7.954, 3.087, 16.653], [10.691, 4.135, 20.557], [3.758, 8.651, 24.379], [5.508, 2.255, 24.803], [1.804, 11.067, 21.18], [6.679, 2.789, 14.316], [10.757, 1.928, 22.991], [2.006, 3.213, 20.934], [1.892, 8.514, 20.956], [5.508, 7.505, 24.804], [5.617, 6.887, 19.532], [7.257, 9.9, 22.795], [10.757, 4.652, 22.797], [0.452, 8.141, 18.84], [0.53, 9.553, 17.33], [9.757, 3.674, 17.241], [7.259, 8.65, 24.379], [6.93, 10.428, 18.879], [10.523, 6.184, 20.358], [5.504, 4.696, 24.752], [9.004, 4.697, 24.754], [4.714, 5.262, 18.771], [7.258, 1.928, 22.992], [5.507, 3.233, 20.863], [9.01, 7.504, 24.804], [5.508, 0.814, 23.279], [7.185, 7.719, 18.021], [9.097, 4.59, 19.044], [3.758, 4.651, 22.794], [3.868, 4.317, 20.651], [7.431, 4.011, 20.59], [2.007, 0.815, 23.276], [5.176, 5.898, 21.185], [5.508, 6.065, 23.28], [5.507, 9.945, 24.752], [9.006, 0.816, 23.279], [7.258, 4.65, 22.796], [9.609, 6.144, 17.232], [3.752, 9.456, 20.713], [2.006, 9.946, 24.75], [9.051, 10.894, 21.161], [7.422, 6.05, 20.076], [3.758, 9.9, 22.795], [10.758, 3.401, 24.38], [3.538, 4.377, 17.314], [2.007, 6.065, 23.28], [2.007, 7.505, 24.804], [3.632, 7.779, 19.293], [8.889, 8.446, 20.356], [6.984, 5.128, 15.524], [9.137, 9.216, 16.857], [6.072, 3.221, 12.625], [7.869, 7.533, 15.454], [9.58, 2.259, 11.021], [5.22, 3.501, 16.482], [1.883, 6.944, 19.623], [0.489, 2.965, 18.8], [5.67, 1.543, 19.165], [1.465, 7.891, 16.423], [1.861, 7.857, 12.168], [9.838, 6.737, 9.302], [2.34, 2.998, 16.501], [10.235, 4.641, 15.325], [6.185, 1.652, 11.357], [2.06, 5.557, 18.361], [6.322, 6.488, 14.287], [4.022, 8.434, 15.604], [10.453, 2.072, 16.148], [1.792, 10.756, 16.304], [9.96, 6.58, 15.333], [9.102, 3.393, 21.364], [7.405, 2.579, 19.246], [4.799, 10.342, 15.426]]}, "run_times": ["melt and quench of 2 cells with the learned potential PET-MAD, 64 runs (169 atoms): 2,143 to 4,948 s each on 4 vCPUs (AMD EPYC, Intel Xeon).", "r²SCAN relaxation, 128 runs (169 atoms): 543 to 2,041 s each on 16 vCPUs (AMD EPYC, Intel Xeon).", "HSE06 single point, 4 runs (169 atoms): 779 to 1,603 s each on 16 vCPUs (AMD EPYC)."]}